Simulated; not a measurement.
{"formula": "BiCrO3", "space_group": "R-3c", "property": "effective masses", "method": {"name": "r²SCAN+U without spin–orbit coupling or phonons, as the bare bands' conductivity masses, averaged over each edge's carriers at 300 K", "program": "The DFT code and BoltzTraP2 26.3.1", "known_error": "We have no test on magnets, whose masses depend strongly on the functional and the U."}, "notes": ["A carrier's mass is the harmonic mean over directions.", "The distance to the next band is the least at one k-point, among the states within 0.1 eV of the edge.", "Spin–orbit coupling on its heavy atoms can change the masses markedly.", "The moments are held in their order, which a real crystal may have lost at 300 K. Another order, even of nearly the same energy, can halve or double a heavy mass.", "These masses can depend strongly on the U, and with the same U two codes differed by a quarter in one of our tests. Real carriers in such a crystal may hop as small polarons, which are left out.", "Coordinates of k are in the reciprocal axes of the conventional cell.", "The remaining notes are on the crystal's structure and ground state.", "In our tests on oxides, the gap in r²SCAN with a U missed measured ones by 0.5 eV on average, and was about as often too wide as too narrow.", "With spin–orbit coupling a gap in r²SCAN+U is usually too narrow, so it needn't be nearer the real one than the gap without.", "r²SCAN+U can choose the wrong magnetic order, or give one to a crystal that really has none."], "caution": "The crystal's structure or ground state is in some doubt; see the notes after the results.", "structure": {"cell": {"a": 5.532, "c": 13.107}, "sites": [["Bi", "6a", 0, 0, 0.25], ["Cr", "6b", 0, 0, 0], ["O", "18e", 0.422, 0, 0.25]], "relaxed_in": "r²SCAN+U (U = 1 eV on Cr)", "starting_structure": "a calculated one from the Open Quantum Materials Database"}, "values": {"electron_mass_mₑ": 0.45, "electron_masses_by_direction_mₑ": {"in the ab plane": 0.7, "along c": 0.26}, "electron_density_of_states_mass_mₑ": 0.49, "effective_density_of_conduction_states_at_300_K_per_cm3": 8.6e+18, "conduction_bottom_at": "zone-boundary point k = (0, 0, 1.5)", "distance_to_the_next_conduction_band_of_its_spin_eV": 0.63, "hole_mass_mₑ": 1.5, "hole_masses_by_direction_mₑ": {"in the ab plane": 1.4, "along c": 1.7}, "hole_density_of_states_mass_mₑ": 2.1, "effective_density_of_valence_states_at_300_K_per_cm3": 7.8e+19, "valence_top_at": "zone-boundary point k = (0, 0, 1.5)", "distance_to_the_next_valence_band_of_its_spin_eV": 0.28}, "ground_state": {"method": "r²SCAN+U", "program": "dft", "energy_above_hull_meV_per_atom": 48, "magnetic_order": "antiferromagnetic"}, "notes_on_the_results": {"notes": ["The remaining notes are on the crystal's structure and ground state.", "Another structure of this formula, one from the Materials Project in space group Pnma, lies 28 meV per atom below the crystal.", "Another structure of this formula, a measured one (COD 4004038) in space group C2/c, lies 28 meV per atom below the crystal."]}, "run_times": {"this_property": ["r²SCAN+U single point with band energies, 5 runs (10 atoms, 7×7×7 k-mesh, spin-polarised): from 12 s to 31 s (both of those: bands at 320 k-points) on 16 vCPUs (Intel Xeon), summing to 98 s.", "BoltzTraP2, band interpolation and Boltzmann transport (10 atoms, 8 bands, 616 irreducible k-points): 9 s on 4 vCPUs (AMD EPYC).", "Together these used 27 vCPU-minutes."]}}